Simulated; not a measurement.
{"formula": "As2Te3", "space_group": "P2_1/m", "property": "Seebeck coefficient against doping and temperature", "of": {"carriers": "holes"}, "method": {"name": "Boltzmann equation at a constant relaxation time, on HSE06's bands without spin–orbit coupling, as our own script fitted them to its levels and r²SCAN's", "program": "The DFT code and BoltzTraP2 26.3.1", "known_error": "In our tests on 16 doped crystals with gaps under 1 eV in r²SCAN, it missed 66 measured coefficients by 20 μV/K in the median, and nine in ten by under 70. Those tests were with spin–orbit coupling."}, "notes": ["BoltzTraP2 interpolated the bands from 627 k-points that symmetry leaves distinct, and misses further points near the edges by about 7 meV.", "The undoped values hang on the gap, and the coefficient above all on the assumption that electrons and holes have the same relaxation time. At 300 K they hold only for a perfect crystal, since a real one's defects can outnumber so few carriers. At 300 K the coefficient can be tens of μV/K off, since the sums count no state over 18 kT from the Fermi level.", "Each mass is that of one parabolic band with as many holes and the same conductivity or Seebeck coefficient. Those are of the holes alone, and count the undoped crystal's own among them.", "The values without an axis are for grains of all orientations side by side. In so low a symmetry the axes are the conductivity's principal ones, which are found anew at each doping and temperature.", "While one sign of carrier conducts, the coefficient depends on how the relaxation time changes with energy, and not on its length. The second set of values has scattering in proportion to the density of states, which in doped crystals missed measurements by more, nearly always falling short, and sometimes had the wrong sign.", "The highest power factor is sought among the dopings of 10¹⁷ to 10²¹ per cm³ that give the coefficient the carriers' own sign, and leave the Fermi level within 0.5 eV of the gap.", "Doping only moves the Fermi level in the static crystal's bands, which is crude at 10²¹ per cm³. Phonon drag and polarons are left out, and whether the crystal can be so doped or so heated isn't calculated.", "The remaining notes are on the crystal's structure and ground state.", "A real form can lie above another if it is made at high pressure or temperature. DFT can also misrank two forms, as r²SCAN puts rutile above anatase, and hcp Co above bcc.", "With spin–orbit coupling a gap in r²SCAN+rVV10 is usually too narrow, so it needn't be nearer the real one than the gap without."], "caution": "Some of these results are doubtful; see the notes after them.", "structure": {"cell": {"a": 7.008, "b": 16.234, "c": 10.328, "beta": 103.06}, "sites": [["As", "2e", 0.386, 0.25, 0.2093], ["As", "2e", 0.6016, 0.25, 0.8171], ["As", "4f", 0.1007, 0.1293, 0.821], ["As", "4f", 0.1053, 0.6209, 0.8076], ["As", "4f", 0.4005, 0.5091, 0.177], ["Te", "2a", 0, 0, 0], ["Te", "2e", 0.208, 0.25, 0.6577], ["Te", "2e", 0.7707, 0.25, 0.3475], ["Te", "2e", 0.9923, 0.25, 0.9927], ["Te", "4f", 0.2181, 0.0007, 0.6581], ["Te", "4f", 0.2716, 0.1243, 0.3479], ["Te", "4f", 0.2895, 0.6249, 0.342], ["Te", "4f", 0.4941, 0.1256, 0.993]], "relaxed_in": "r²SCAN+rVV10", "starting_structure": "a calculated one from the Materials Project"}, "values": {"net_doping_per_cm3": [1e+18, 1e+19, 1e+20, 1e+21], "seebeck_coefficient_microvolt_per_K": {"300 K": [506, 312, 144, 47], "600 K": [566, 420, 233, 95], "900 K": [-28, 378, 293, 131]}, "seebeck_coefficient_with_scattering_by_density_of_states_microvolt_per_K": {"300 K": [425, 235, 83, 3], "600 K": [379, 336, 155, 32], "900 K": [-224, 177, 208, 64]}, "seebeck_coefficient_by_axis_microvolt_per_K": {"best conducting": {"300 K": [504, 310, 141, 43], "600 K": [578, 415, 228, 88], "900 K": [22, 396, 285, 121]}, "second": {"300 K": [512, 318, 145, 62], "600 K": [563, 417, 227, 117], "900 K": [-147, 346, 316, 153]}, "third": {"300 K": [503, 310, 149, 36], "600 K": [543, 435, 251, 82], "900 K": [52, 378, 283, 122]}}, "conductivity_over_relaxation_time_1e18_per_ohm_m_s": {"300 K": [0.09, 0.89, 8.1, 55], "600 K": [0.078, 0.74, 7.0, 53], "900 K": [0.42, 0.72, 6.0, 49]}, "conductivity_over_relaxation_time_by_axis_1e18_per_ohm_m_s": {"best conducting": {"300 K": [0.14, 1.4, 13, 84], "600 K": [0.12, 1.1, 11, 78], "900 K": [0.55, 1.1, 9.0, 70]}, "second": {"300 K": [0.067, 0.67, 6.3, 45], "600 K": [0.059, 0.56, 5.3, 45], "900 K": [0.42, 0.59, 4.7, 44]}, "third": {"300 K": [0.06, 0.59, 5.3, 37], "600 K": [0.056, 0.52, 5.0, 35], "900 K": [0.28, 0.53, 4.4, 32]}}, "undoped_seebeck_coefficient_microvolt_per_K": {"300 K": -508, "600 K": -233, "900 K": -119}, "undoped_seebeck_coefficient_with_scattering_by_density_of_states_microvolt_per_K": {"300 K": -939, "600 K": -443, "900 K": -263}, "undoped_seebeck_coefficient_by_axis_microvolt_per_K": {"best conducting": {"300 K": -409, "600 K": -176, "900 K": -78}, "second": {"300 K": -775, "600 K": -394, "900 K": -226}, "third": {"300 K": -250, "600 K": -83, "900 K": -27}}, "undoped_conductivity_over_relaxation_time_1e18_per_ohm_m_s": {"300 K": 2.3e-05, "600 K": 0.03, "900 K": 0.43}, "undoped_conductivity_over_relaxation_time_by_axis_1e18_per_ohm_m_s": {"best conducting": {"300 K": 2.7e-05, "600 K": 0.038, "900 K": 0.56}, "second": {"300 K": 2.5e-05, "600 K": 0.032, "900 K": 0.45}, "third": {"300 K": 1.6e-05, "600 K": 0.02, "900 K": 0.28}}, "undoped_carriers_of_each_sign_per_cm3": {"300 K": 70000000000000.0, "600 K": 1.3e+17, "900 K": 2.6e+18}, "fermi_level_below_the_valence_band_top_eV": {"300 K": [-0.08, -0.02, 0.06, 0.23], "600 K": [-0.23, -0.12, 0.02, 0.21], "900 K": [-0.33, -0.23, -0.05, 0.19]}, "conductivity_mass_in_electron_masses": {"300 K": [0.31, 0.32, 0.35, 0.51], "600 K": [0.38, 0.38, 0.4, 0.54], "900 K": [0.45, 0.45, 0.47, 0.58]}, "seebeck_mass_in_electron_masses": {"300 K": [1.1, 1.1, 1.2, 1.6], "600 K": [1.3, 1.3, 1.4, 1.7], "900 K": [1.5, 1.5, 1.5, 1.7]}, "highest_power_factor_over_relaxation_time_1e10_W_per_m_K2_s": {"300 K": 17, "600 K": 49, "900 K": 84}, "doping_at_that_power_factor_per_cm3": {"300 K": 2e+20, "600 K": 5e+20, "900 K": 8e+20}, "seebeck_coefficient_at_that_power_factor_microvolt_per_K": {"300 K": 114, "600 K": 131, "900 K": 142}, "gap_of_these_bands_eV": 0.62}, "ground_state": {"method": "r²SCAN+rVV10", "program": "dft", "energy_above_hull_meV_per_atom": 16, "magnetic_order": "none"}, "notes_on_the_results": {"notes": ["The bands are r²SCAN's, corrected by a fit to HSE06's own levels at 46 k-points. Near the edges the fit misses a point that is left out of it by about 6 meV, on average.", "The bands have a gap of 0.62 eV, against a gap of 0.41 eV in r²SCAN. HSE06 was made self-consistent on a thin k-mesh, which can widen a narrow gap by about 0.05 eV.", "Within 0.3 eV of their top, the valence bands have maxima at a point near k = (0.13, 0.42, −0.47) (2 valleys), at a point near k = (0.13, 0.5, −0.44) (2 valleys, 0.01 eV lower), at Γ (one valley, 0.14 eV lower), at the zone-boundary point k = (0.5, 0, −0.5) (one valley, 0.27 eV lower) and further off at other points. Here k is in the reciprocal axes of the conventional cell. Valleys with a barrier of under 15 meV between them count as one.", "These bands leave out spin–orbit coupling, which in so large a cell could need more than the 108 GiB of memory that we gave a run. It would change the coefficient wherever it splits or moves a band's edge. In the DFT code's r²SCAN, the bands have a gap of 0.28 eV with it, and a gap of 0.41 eV without.", "The undoped crystal's own electrons and holes change the coefficient by 10 μV/K or more up to 10¹⁸ per cm³ at 600 K and up to 10¹⁹ at 900 K, and the second set's often at heavier doping and lower temperature too. Those values, of which some even have their sign reversed, hang on the gap, and on giving electrons and holes the same relaxation time.", "The remaining notes are on the crystal's structure and ground state.", "The crystal lies 16 meV per atom above another structure of this formula, a measured one (COD 9017478) in space group C2/m, whose strongest bonds, judged by their lengths, form chains.", "The ground state's band edges weren't searched for again with spin–orbit coupling, so its gap with that may be too wide.", "In r²SCAN+rVV10, a gap as narrow as this crystal's is often half the real one, or less."]}, "run_times": {"this_property": ["r²SCAN single point (40 atoms, 12 k-points): 56 s on 4 vCPUs (Intel Xeon 6975P-C).", "r²SCAN single point (40 atoms, 40 k-points): 37 s on 16 vCPUs (AMD EPYC).", "r²SCAN single point with band energies, 3 runs (40 atoms, 24 k-points): from 5 s (bands at 75 k-points) to 5 s (bands at 94 k-points) on one H100 GPU, summing to 15 s.", "r²SCAN single point with band energies (40 atoms, 24 k-points, bands at 34 k-points): 1.8 min on 4 vCPUs (AMD EPYC 9R45).", "r²SCAN single point with band energies, 20 runs (40 atoms, 24 k-points): from 22 s (bands at 4 k-points) to 79 s (bands at 43 k-points) on 16 vCPUs (AMD EPYC), summing to 18 min.", "Gaussian-process model of a hybrid's correction to the bands, 4 runs: 8 to 11 s each on 4 vCPUs (AMD EPYC), summing to 38 s.", "HSE06 single point with band energies, 7 runs (40 atoms, 6 k-points, bands at 6 k-points, light settings): 54 to 64 s each on 32 vCPUs (AMD EPYC), summing to 6.8 min.", "BoltzTraP2, band interpolation and Boltzmann transport (40 atoms, 36 bands, 627 irreducible k-points): 16 s on 4 vCPUs (AMD EPYC).", "BoltzTraP2, band interpolation and search for valleys (40 atoms, 36 bands, 627 irreducible k-points): 11 s on 4 vCPUs (AMD EPYC).", "Together these used 8.9 vCPU-hours and 15 s of an H100."]}}